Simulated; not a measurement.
{"formula": "Eu2SbH", "space_group": "P4/nmm", "property": "band gap", "method": {"name": "HSE06, without phonons or spin–orbit coupling", "program": "our DFT code", "known_error": "In our tests on three rock-salt chalcogenides of divalent europium, HSE06's gap was 1 to 1.5 eV narrower than the measured one, and we have no test on its other compounds."}, "notes": ["The least direct gap is taken within one spin.", "With divalent europium this gap depends on the code: VASP's is usually about 0.3 eV narrower than our DFT code's.", "HSE06 with spin–orbit coupling isn't set up here for magnets.", "Spin–orbit coupling, which is left out, may change this gap.", "The remaining notes are on the crystal's structure and ground state.", "r²SCAN can make the volume of a compound of divalent Eu 5% too small.", "r²SCAN can choose the wrong magnetic order in a metal."], "caution": "The crystal's structure or ground state is in some doubt; see the notes after the results.", "values": {"band_gap_eV": 0.36, "gap_type": "indirect", "valence_top_at": "Z", "conduction_bottom_at": "M", "least_direct_gap_eV": 0.61, "least_direct_gap_at": "Γ", "band_gap_with_spin_orbit_eV": null}, "structure": {"origin_choice": 2, "cell": {"a": 4.719, "c": 8.975}, "sites": [["Eu", "2a", 0.75, 0.25, 0], ["Eu", "2c", 0.25, 0.25, 0.3512], ["Sb", "2c", 0.25, 0.25, 0.7219], ["H", "2c", 0.25, 0.25, 0.0846]], "relaxed_in": "r²SCAN", "starting_structure": "a guess, made by putting other elements into another crystal's structure, and relaxing or resizing it with learned potentials"}, "ground_state": {"method": "r²SCAN", "program": "our DFT code", "energy_above_hull_meV_per_atom": 0, "band_gap_eV": 0.0, "band_gap_with_spin_orbit_eV": 0.0, "magnetic_order": "ferromagnetic"}, "notes_on_the_results": {"notes": ["Both edges belong to the majority spin.", "The remaining notes are on the crystal's structure and ground state.", "r²SCAN puts europium's filled 4f states too high, which often closes a gap, and then makes its magnetic order unreliable. In that functional the crystal's electrons nearly fill whole bands, so the real one may well be a semiconductor.", "Spin–orbit coupling takes the ground state's density of states at the Fermi level from 0.36 to 0.99 per eV per atom. So large a change may come from a sharp peak, and is then unreliable."]}, "run_times": {"this_property": ["Our DFT code, HSE06 single point with band energies, 3 runs (8 atoms, 64 k-points, spin-polarised): from 37 s (bands at 3 k-points) to 54 s (bands at 8 k-points) on 16 vCPUs (Intel Xeon), summing to 2.4 min.", "Our DFT code, PBEsol+U single point, 2 runs (8 atoms, 18 k-points, spin-polarised): 6 to 8 s each on 4 vCPUs (Intel Xeon).", "Our DFT code, PBEsol+U search for the lowest filling of the orbitals (8 atoms, 18 k-points, spin-polarised, light settings): 34 s on 4 vCPUs (Intel Xeon).", "Together these used 42 vCPU-minutes."]}}